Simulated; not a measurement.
{"formula": "PdPtS2", "space_group": "Pmmm", "property": "Seebeck coefficient against doping and temperature", "of": {"carriers": "holes"}, "method": {"name": "Boltzmann equation at a constant relaxation time, on HSE06's bands with spin–orbit coupling, as our own script fitted them to its levels and r²SCAN's", "program": "The DFT code and BoltzTraP2 26.3.1", "known_error": "In our tests on 16 doped crystals with gaps under 1 eV in r²SCAN, it missed 66 measured coefficients by 20 μV/K in the median, and nine in ten by under 70."}, "notes": ["BoltzTraP2 interpolated the bands from 590 k-points that symmetry leaves distinct, and misses further points near the edges by about 1 meV.", "Each mass is that of one parabolic band with as many holes and the same conductivity or Seebeck coefficient. Those are of the holes alone, and count the undoped crystal's own among them.", "The values without an axis are for grains of all orientations side by side.", "While one sign of carrier conducts, the coefficient depends on how the relaxation time changes with energy, and not on its length. The second set of values has scattering in proportion to the density of states, which in doped crystals missed measurements by more, nearly always falling short, and sometimes had the wrong sign.", "Doping only moves the Fermi level in the static crystal's bands, which is crude at 10²¹ per cm³. Phonon drag and polarons are left out, and whether the crystal can be so doped or so heated isn't calculated.", "The remaining notes are on the crystal's structure and ground state.", "The ground state's two gaps alone don't show whether spin–orbit coupling has inverted the bands."], "caution": "Some of these results are doubtful; see the notes after them.", "structure": {"cell": {"a": 3.497, "b": 3.496, "c": 6.142}, "sites": [["Pd", "1a", 0, 0, 0], ["Pt", "1h", 0.5, 0.5, 0.5], ["S", "2s", 0.5, 0, 0.2523]], "relaxed_in": "r²SCAN", "starting_structure": "a calculated one from the Open Quantum Materials Database"}, "values": {"net_doping_per_cm3": [1e+18, 1e+19, 1e+20, 1e+21], "seebeck_coefficient_microvolt_per_K": {"300 K": [511, 321, 170, 74], "600 K": [664, 467, 281, 131], "900 K": [538, 538, 346, 171]}, "seebeck_coefficient_with_scattering_by_density_of_states_microvolt_per_K": {"300 K": [399, 208, 67, 22], "600 K": [532, 336, 158, 56], "900 K": [188, 414, 232, 93]}, "seebeck_coefficient_by_axis_microvolt_per_K": {"a": {"300 K": [588, 394, 211, 83], "600 K": [706, 508, 313, 141], "900 K": [609, 560, 365, 178]}, "b": {"300 K": [497, 305, 149, 70], "600 K": [642, 446, 262, 130], "900 K": [480, 528, 339, 175]}, "c": {"300 K": [487, 297, 152, 65], "600 K": [642, 445, 262, 120], "900 K": [498, 521, 331, 162]}}, "conductivity_over_relaxation_time_1e18_per_ohm_m_s": {"300 K": [0.049, 0.49, 4.6, 38], "600 K": [0.042, 0.42, 4.1, 35], "900 K": [0.045, 0.36, 3.6, 32]}, "conductivity_over_relaxation_time_by_axis_1e18_per_ohm_m_s": {"a": {"300 K": [0.032, 0.33, 4.3, 50], "600 K": [0.044, 0.44, 4.6, 47], "900 K": [0.053, 0.44, 4.4, 43]}, "b": {"300 K": [0.029, 0.28, 2.5, 15], "600 K": [0.021, 0.21, 2.0, 15], "900 K": [0.022, 0.17, 1.6, 14]}, "c": {"300 K": [0.086, 0.84, 7.0, 48], "600 K": [0.061, 0.6, 5.7, 43], "900 K": [0.061, 0.48, 4.7, 39]}}, "undoped_seebeck_coefficient_microvolt_per_K": {"600 K": -214, "900 K": -138}, "undoped_seebeck_coefficient_with_scattering_by_density_of_states_microvolt_per_K": {"600 K": -576, "900 K": -415}, "undoped_seebeck_coefficient_by_axis_microvolt_per_K": {"a": {"600 K": -95, "900 K": -1}, "b": {"600 K": -290, "900 K": -242}, "c": {"600 K": -260, "900 K": -193}}, "undoped_conductivity_over_relaxation_time_1e18_per_ohm_m_s": {"600 K": 0.00064, "900 K": 0.031}, "undoped_conductivity_over_relaxation_time_by_axis_1e18_per_ohm_m_s": {"a": {"600 K": 0.00059, "900 K": 0.031}, "b": {"600 K": 0.00035, "900 K": 0.017}, "c": {"600 K": 0.00098, "900 K": 0.045}}, "undoped_carriers_of_each_sign_per_cm3": {"600 K": 5600000000000000.0, "900 K": 3.2e+17}, "fermi_level_below_the_valence_band_top_eV": {"300 K": [-0.08, -0.01, 0.07, 0.2], "600 K": [-0.24, -0.12, 0.01, 0.18], "900 K": [-0.42, -0.25, -0.07, 0.15]}, "conductivity_mass_in_electron_masses": {"300 K": [0.58, 0.58, 0.61, 0.75], "600 K": [0.67, 0.67, 0.69, 0.8], "900 K": [0.77, 0.78, 0.79, 0.88]}, "seebeck_mass_in_electron_masses": {"300 K": [1.1, 1.2, 1.6, 2.6], "600 K": [1.9, 1.9, 2.0, 2.5], "900 K": [2.2, 2.2, 2.3, 2.5]}, "highest_power_factor_over_relaxation_time_1e10_W_per_m_K2_s": {"300 K": 21, "600 K": 60, "900 K": 94}, "doping_at_that_power_factor_per_cm3": {"300 K": 1e+21, "600 K": 1e+21, "900 K": 1e+21}, "seebeck_coefficient_at_that_power_factor_microvolt_per_K": {"300 K": 74, "600 K": 131, "900 K": 171}, "with_a_coefficient_of_at_least_100_microvolt_per_K": {"highest_power_factor_over_relaxation_time_1e10_W_per_m_K2_s": {"300 K": 19}, "doping_at_that_power_factor_per_cm3": {"300 K": 5e+20}, "seebeck_coefficient_at_that_power_factor_microvolt_per_K": {"300 K": 100}}, "gap_of_these_bands_eV": 0.96}, "ground_state": {"method": "r²SCAN", "program": "dft", "energy_above_hull_meV_per_atom": 3, "magnetic_order": "none"}, "notes_on_the_results": {"notes": ["The bands are r²SCAN's, corrected by a fit to HSE06's own levels at 75 k-points. Near the edges the fit misses a point that is left out of it by about 4 meV, on average.", "The bands have a gap of 0.96 eV, against a gap of 0.16 eV in r²SCAN with spin–orbit coupling.", "Within 0.3 eV of their top, the valence bands have maxima at the zone-boundary point k = (0, 0.5, 0) (one valley), at the zone-boundary point k = (0.5, 0.5, 0) (one valley, 0.06 eV lower) and at the zone-boundary point k = (0, 0, 0.5) (one valley, 0.09 eV lower). Here k is in the reciprocal axes of the conventional cell. Valleys with a barrier of under 15 meV between them count as one.", "The undoped crystal's own electrons and holes change the coefficient by 10 μV/K or more up to 10¹⁸ per cm³ at 900 K, and the second set's often at heavier doping and lower temperature too. Those values hang on the gap, and on giving electrons and holes the same relaxation time.", "The undoped values hang on the gap, and the coefficient above all on the assumption that electrons and holes have the same relaxation time. At 600 K they hold only for a perfect crystal, since a real one's defects can outnumber so few carriers. At 300 K the gap is too wide for the sums to give them.", "The highest power factor is sought among the dopings of 10¹⁷ to 10²¹ per cm³ that give the coefficient the carriers' own sign, and leave the Fermi level within 0.5 eV of the gap. At 300, 600 and 900 K it is still rising at one of those limits. At 300 K its coefficient is under 100 μV/K in size, so the carriers' own conduction of heat would leave a poor thermoelectric.", "The remaining notes are on the crystal's structure and ground state.", "In r²SCAN, a gap as narrow as this crystal's is often half the real one, or less."]}, "run_times": {"this_property": ["r²SCAN+SOC single point with band energies, 4 runs (4 atoms, 280 k-points): from 6 s (bands at 100 k-points) to 12 s (bands at 224 k-points) on 16 vCPUs (AMD EPYC), summing to 38 s.", "r²SCAN+SOC single point with band energies, 2 runs (4 atoms, 280 k-points): 20 s (bands at 28 k-points) and 32 s (bands at 52 k-points) on 4 vCPUs (Intel Xeon).", "Gaussian-process model of a hybrid's correction to the bands, 3 runs: 1 to 2 s each on 4 vCPUs (AMD EPYC), summing to 4 s.", "HSE06+SOC single point with band energies, 2 runs (4 atoms, 108 k-points, light settings): 22 s (bands at 27 k-points) and 22 s (bands at 20 k-points) on 16 vCPUs (AMD EPYC).", "BoltzTraP2, band interpolation and Boltzmann transport (4 atoms, 5 bands, 590 irreducible k-points): 10 s on 4 vCPUs (AMD EPYC).", "BoltzTraP2, band interpolation and search for valleys (4 atoms, 5 bands, 590 irreducible k-points): 7 s on 4 vCPUs (AMD EPYC).", "Together these used 27 vCPU-minutes."]}}